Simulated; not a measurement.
{"formula": "La6IrBr10", "space_group": "P-1", "property": "relaxed structure and formation energy", "method": {"name": "r²SCAN+rVV10", "program": "dft", "known_error": "On compounds with a large volume per atom in our tests, it missed measured formation enthalpies by 0.06 eV per atom and volumes by 1.7% on average. Its competing phases and elements may have used any of our builds. Put on one zero, their energies agreed within 0.13 meV per atom in nine of ten, but about one magnetic run in fifty ended in another state."}, "notes": ["The values with spin–orbit coupling rest on a further run, with no atom moved and the spins started along c. All the others leave it out.", "In our tests the cohesive energies of 22 transition metals missed by 0.4 eV per atom on average, and a compound carries its elements' errors in proportion.", "A label such as La1 counts that element's sites, in the structure's order.", "The formation energy is relative to double hcp La, fcc Ir and solid Br₂.", "Our list of phases has no other structure of this formula, so none was compared.", "Its gap is called direct or indirect in the zone of the magnetic cell, which is twice as large as the crystal's primitive cell and folds its bands.", "r²SCAN+rVV10 can choose the wrong magnetic order, or give one to a crystal that really has none."], "caution": "Some of these results are doubtful; see the notes after them.", "values": {"formation_energy_eV_per_atom": -1.956, "energy_above_hull_meV_per_atom": 36, "cohesive_energy_eV_per_atom": 4.77, "band_gap_eV": 0.25, "gap_is_direct": false, "least_direct_gap_eV": 0.32, "density_g_per_cm3": 5.04, "volume_Å3_per_atom": 35.34, "magnetic_order": "antiferromagnetic", "kind_of_order_is_decided_in_this_method": true, "net_moment_μB_per_formula_unit": 0.0, "formation_energy_with_spin_orbit_eV_per_atom": -1.954, "band_gap_with_spin_orbit_eV": 0.22, "dimensions_of_bonding": 3, "is_polar": false, "nearest_neighbours_Å": {"La–Ir": 2.76, "La–Br": 2.94}, "neighbours": {"La1": "1 Ir at 2.76 Å, 5 Br at 2.99 to 3.16 Å and 4 La at 3.92 to 4.11 Å", "La2": "1 Ir at 2.88 Å and 5 Br at 3.01 to 3.14 Å", "La3": "1 Ir at 2.92 Å, 5 Br at 2.94 to 3.17 Å and 1 La at 3.92 Å", "Ir": "6 La (2 at 2.76, 2 at 2.88 and 2 at 2.92 Å) [octahedron]", "Br1 and Br2": "3 La at 3.01 to 3.17 Å", "Br3": "3 La (1 at 3.01, 1 at 3.05 and 1 at 3.14 Å)", "Br4": "2 La at 2.94 and 2.99 Å (83° apart)", "Br5": "4 La at 3.10 to 3.17 Å"}, "lowest_mixture_of_other_formulas": [{"formula": "La6IrBr11", "space_group": "C2/m", "share_of_atoms": 0.847, "formation_energy_eV_per_atom": -2.052, "structure_is_by_analogy": true}, {"formula": "La3IrBr3", "space_group": "I4_132", "share_of_atoms": 0.082, "formation_energy_eV_per_atom": -1.705, "structure_is_from": "the Materials Project"}, {"formula": "LaBr", "space_group": "P6_3/mmc", "share_of_atoms": 0.071, "formation_energy_eV_per_atom": -1.605, "structure_is_by_analogy": true}], "energy_above_that_mixture_meV_per_atom": 36}, "structure": {"cell": {"a": 7.735, "b": 9.499, "c": 9.586, "alpha": 111.11, "beta": 97.33, "gamma": 108.22}, "sites": [["La", "2i", 0.0157, 0.6942, 0.8954], ["La", "2i", 0.1355, 0.0495, 0.7481], ["La", "2i", 0.3852, 0.1583, 0.2017], ["Ir", "1a", 0, 0, 0], ["Br", "2i", 0.0983, 0.3743, 0.8322], ["Br", "2i", 0.1819, 0.7241, 0.6282], ["Br", "2i", 0.2634, 0.0692, 0.4551], ["Br", "2i", 0.3898, 0.4897, 0.2868], ["Br", "2i", 0.442, 0.8241, 0.0765]], "relaxed_in": "r²SCAN+rVV10", "before_relaxation": {"source": "a guess, made by putting other elements into another crystal's structure, and relaxing or resizing it with learned potentials", "space_group": "P-1", "cell": {"a": 7.782, "b": 9.675, "c": 9.708, "alpha": 108.82, "beta": 96.92, "gamma": 106.39}, "sites": [["La", "2i", 0.0326, 0.6998, 0.8988], ["La", "2i", 0.1391, 0.0577, 0.7532], ["La", "2i", 0.3654, 0.1396, 0.1878], ["Ir", "1a", 0, 0, 0], ["Br", "2i", 0.0877, 0.3738, 0.835], ["Br", "2i", 0.2145, 0.7493, 0.6465], ["Br", "2i", 0.2437, 0.0826, 0.4553], ["Br", "2i", 0.352, 0.4598, 0.2873], ["Br", "2i", 0.4485, 0.8225, 0.0761]]}}, "notes_on_the_results": {"notes": ["DFT reaches this structure both by itself and after a learned potential has taken the relaxation's first steps. No distortion of lower symmetry was looked for, except any that an order of spins or orbitals brings, so the crystal may be unstable against one.", "The hull is built from a list of measured and predicted phases of these elements, in the same method. Most of those were relaxed by a learned potential and then loosely by DFT, which in a few left the potential's cell as it was. Unlike the crystal, the competing phases and elements weren't searched for opposed orders of spins that no one atom holds, which could lower some of them.", "Through its 5 Br, La1 shares edges with 2 La, and corners with 6 La (La–Br–La 81 to 179°). Through its 5 Br, La2 shares edges with 2 La, and corners with 7 La (La–Br–La 81 to 179°). Through its 5 Br, La3 shares edges with 3 La, and corners with 5 La (La–Br–La 81 to 168°). That count leaves out Ir.", "Each spin is spread over several atoms or lies between them. The spin density's absolute value adds up to 1.27 μB per formula unit, and the moments within atomic spheres, without their signs, to 0.39. The state that counts as parallel spins has a net moment of 1.00 μB per formula unit.", "Spin–orbit coupling changes the gap by at most a third, and on average narrows the direct gaps by under a third of the least one, so the bands are taken not to be inverted by it. Its band edges weren't searched for again with spin–orbit coupling, so its gap with that may be too wide.", "In r²SCAN+rVV10, a gap as narrow as this crystal's is often half the real one, or less.", "Another opposed order of its spins, which wasn't relaxed, may lie as low, and would have somewhat different moments and bands."]}, "run_times": {"relaxation_and_ground_state": ["The learned potential PET-MAD, first guess at the structure, which DFT may not use (17 atoms): 12 s on 4 vCPUs (Intel Xeon).", "r²SCAN+rVV10 single point, 16 runs: from 6 s (17 atoms, 36 k-points, light settings) to 39 s (17 atoms, 96 k-points, spin-polarised) on 16 vCPUs (AMD EPYC), summing to 4.7 min.", "r²SCAN+rVV10 relaxation, 8 runs (17 atoms): from 13 s (16 k-points, spin-polarised, 2 steps) to 2.4 min (80 k-points, 6 steps) on 16 vCPUs, summing to 8.2 min.", "r²SCAN+rVV10 single point, 27 runs (spin-polarised, light settings): from 38 s (17 atoms, 12 k-points) to 5.8 min (34 atoms, 6 k-points) on 4 vCPUs (Intel Xeon), summing to 54 min.", "r²SCAN+rVV10 single point, 8 runs (34 atoms, spin-polarised): from 2.1 min to 3.0 min (both of those: 105 k-points) on 16 vCPUs (Intel Xeon), summing to 20 min.", "r²SCAN+rVV10 relaxation (34 atoms, 48 k-points, spin-polarised, 5 steps): 4.1 min on 16 vCPUs (Intel Xeon).", "r²SCAN+rVV10 single point with band energies, 4 runs (34 atoms, spin-polarised): from 50 s (12 k-points, bands at 17 k-points) to 5.6 min (48 k-points, bands at 60 k-points) on 16 vCPUs (Intel Xeon), summing to 14 min.", "r²SCAN+rVV10+SOC single point with band energies (34 atoms, 12 k-points, bands at 17 k-points): 43 min on 16 vCPUs (Intel Xeon).", "Together these used 29 vCPU-hours."]}}